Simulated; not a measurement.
{"formula": "TiTa2Te4", "space_group": "C2/m", "property": "electric field gradients and quadrupole couplings", "method": {"name": "r²SCAN", "program": "dft", "known_error": "In our tests on 74 crystals, none a known magnet or with a U, 83 quadrupole couplings lay typically 10% from the measured ones, but small ones can be far off, and in four salts with nearly degenerate d orbitals Fe's Mössbauer splittings were mostly 1.6 to 3 times too large."}, "notes": ["The gradients are for atoms at rest. Vzz is the tensor's principal value of largest size. A coupling is the size of eQVzz/h, for the isotope's tabulated quadrupole moment Q (Stone, IAEA, INDC(NDS)-0833, 2021). A site's number counts its element's sites in the structure's order.", "Spin–orbit coupling is left out, which can move the gradients at and beside Ta and Te. In our tests it moved some heavy elements' by next to nothing, and Bi's in Bi₂Se₃ by over half.", "The gradients are those of the magnetic state, whose order, uneven filling of the orbitals or slight distortion can give a site a gradient or an asymmetry that the structure's symmetry forbids. Where it makes a site's atoms differ, the largest is given. An NQR line leaves out the hyperfine field of that order, which would split it.", "The remaining notes are on the crystal's structure and ground state.", "r²SCAN can give a metal moments that are too large, or that the real one lacks, and can choose the wrong order."], "caution": "Some of these results are doubtful; see the notes after them.", "structure": {"cell": {"a": 15.145, "b": 3.672, "c": 6.757, "beta": 114.33}, "sites": [["Ti", "2a", 0, 0, 0], ["Ta", "4i", 0.2546, 0, 0.3304], ["Te", "4i", 0.1016, 0, 0.4501], ["Te", "4i", 0.3571, 0, 0.0208]], "relaxed_in": "r²SCAN", "starting_structure": "a calculated one from the Alexandria database"}, "values": {"sites": {"Ti": {"Vzz_1e21_V_per_m2": -2.16, "asymmetry": 0.89, "Vzz_axis": "at 19° to its shortest bond (to Te)", "isotope": "49Ti", "quadrupole_coupling_size_MHz": 12.9, "highest_NQR_line_MHz": 2.54}, "Ta": {"Vzz_1e21_V_per_m2": -4.8, "asymmetry": 0.99, "isotope": "181Ta", "quadrupole_coupling_size_MHz": 368, "highest_NQR_line_MHz": 70.5}, "Te1": {"Vzz_1e21_V_per_m2": -1.75, "asymmetry": 0.41}, "Te2": {"Vzz_1e21_V_per_m2": -3.26, "asymmetry": 0.2}}}, "ground_state": {"method": "r²SCAN", "program": "dft", "energy_above_hull_meV_per_atom": 42, "magnetic_order": "antiferromagnetic"}, "notes_on_the_results": {"notes": ["At Ta, Te1 and Te2, a coarser mesh of k-points may change the gradient by up to a quarter, or by 0.04 × 10²¹ V/m² where it is small.", "Where the asymmetry is near 1, Vzz's sign and axis say little."]}, "run_times": {"this_property": ["r²SCAN single point with electric field gradients, 2 runs (14 atoms, spin-polarised): 79 s (294 k-points) and 89 s (576 k-points) on 16 vCPUs."]}}